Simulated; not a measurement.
{"subject": "A step of wet etching: the Si–O bond of SiF₃–OSi(CH₃)₃, attacked in water by F⁻, with 3 further water molecules", "context": "The cluster is a free molecule that stands for one site of a silylated oxide or low-k film, with no lattice to hold it. The etchant is met in ammonium fluoride and buffered HF. Clusters and etchants are crossed systematically, so this needn't be a workable etch, and one step's rate isn't a film's etch rate.", "cluster_smiles": "C[Si](C)(C)[O:2][Si:1](F)(F)F", "etchant_smiles": "[F-:3]", "numbered_atoms": "1 is the centre, 2 leaves it, and 3 or an atom like it attacks. Protons on N, O, S and halogens are free to move, so the names are of the starting forms.", "total_charge": -1, "method": {"search": "A learned potential (OrbMol-v2), with a correction for the solvent that we fitted to DFT, searched at random for the complexes, intermediates and saddles, with protons passing directly or by way of the other molecules. It kept only paths on which the named etchant breaks the named bond, though a water may bind the centre too, and which leave the cluster's other bonds whole. So an attack by another of the molecules, on another bond or on a capping group may be faster. Most of that search ran on a quicker network that we taught to copy the potential, which then refined the lowest. All structures are closed shells, so no path by way of radicals, or of the solid's own electrons and holes, was searched.", "structures_and_vibrations": "B3LYP-D4 in PySCF, in a C-PCM continuum of water with SMD's radii (but at least 2 Å for metals), then converged the lowest candidates, followed each saddle downhill to both its ends by relaxations in short steps, and gave the vibrations, by differences of its forces. Its basis is def2-SVP on H to F, and def2-TZVP on heavier atoms without the main groups' f functions, with diffuse functions on N, chalcogens and halogens. Every structure, vibration and energy here is from DFT or beyond. ", "energies": "Final energies are single points by PySCF, in the def2-TZVPD basis with density fitting, in SMD's continuum of water at 25 °C, with SMD18's radii for Br and I and at least 2 Å for each metal. Elements past Kr have def2's scalar-relativistic core potentials, and there is no other relativity, no spin–orbit coupling and no counterpoise correction. The second continuum is C-PCM, with 1.2 times the van der Waals radii (1.32 Å for H, and at least 2.4 Å for metals) and no surface tensions. The values in a vacuum are on the same structures. There most ions with two or more negative charges don't bind their last electrons, which only the basis holds in. CCSD(T) is a composite estimate of its basis limit in a vacuum, with ωB97M-V's solvation energy added: Hartree–Fock in quadruple zeta, MP2's correlation extrapolated from triple and quadruple zeta (both by PySCF), and Psi4's DLPNO-CCSD(T) less its local MP2 in triple zeta, with its normal cut-offs, but for a tight one on pairs and looser ones on triples. The bases are jun-cc-pV(n+d)Z for H, B to F and Al to Cl, cc-pwCVnZ for the d block, and aug-cc-pwCVnZ less its highest diffuse shell for the heavier p block, with core potentials from Cu on. The d block's outer cores and the heavier p block's d shells are correlated, and other cores are frozen. On 14 small reactions of ours, the local approximation was 0.014 eV (0.6% of their mean size) from canonical CCSD(T) on average, and at most 0.04 eV (3%), and bound every complex a little too weakly.", "charges_and_bond_orders": "Charges, Wiberg's bond orders (both in intrinsic atomic orbitals) and frontier levels are ωB97M-V's in SMD. Atoms are numbered by their lines in that point's own structure, and angles are in degrees.", "free_energies": "A free energy adds to each method's energy the zero-point and thermal terms of a rigid rotor and harmonic oscillator, with Grimme's free-rotor entropy for soft modes, at 1 mol/L. Each state is the lowest arrangement that was found for it, with no symmetry number or entropy of conformers, so values are for one bond. Changes of conformer and of hydrogen bonds, the moves of protons away from an intermediate's centre or within the reactants' and products' complexes, and a metal's uptake of water are all taken to be fast.", "barriers_and_rates": "The barrier is the largest rise in free energy along the path, from the separate reactants, their complex, or any intermediate that is reached before that rise's top. B3LYP-D4, with estimated thermal terms, judges which minima off the path are so reached. But where such a minimum seemed deep enough to raise the barrier, and its way in lay within about 30 kJ/mol of that top, ωB97M-V at 25 °C settles it for all methods. Every method's barrier is along the path that is lowest by ωB97M-V, which needn't be its own lowest. Rates are Eyring's, with no tunnelling or recrossing. The continuum is that of pure water at 25 °C at every temperature, which is a rough stand-in for a hot or concentrated bath, and its own entropy is counted in the energy. Bringing molecules together costs a gas's entropy here, so a barrier from the separate reactants probably grows too fast with temperature, by roughly 15 kJ/mol in 100 K, and these rates give no reliable activation energy."}, "known_errors": "These calculations missed their check against measurements, in every method. On 31 measured rates of molecules in water, ωB97M-V's barriers are 13 kJ/mol (17%) off on average, which is over a hundredfold in rate. It orders 49 of 53 clearly different pairs of molecules' rates rightly, but its differences are about as far off as the measured ones are large. Against 19 etch rates of Si, Ge and their compounds, each taken as one site's barrier, it's 27 kJ/mol (30%) off, and orders only 16 of 21 clear pairs rightly, so it doesn't predict selectivities. Its 22 activation energies are 30 kJ/mol (51%) too low on average. No molecule tested an oxidation, fluoride's attack on Si, or any bond of Si or Ge but Si–O, and nothing tested HfO₂, ZrO₂, a low-k film or any III–V compound but AlN. For Si–O bonds, ωB97M-V's barriers are 13 kJ/mol (19%) too high on average for four methylsiloxanes with H₃O⁺ and OH⁻, but 30 (30%) too low against six etch rates of silica. In our own tests, three new searches in place of the one, with an earlier and less thorough way of following them up, moved 102 barriers by 4 kJ/mol (6%) on average, 13 of them by over 10, and by at most 26. Converging and vibrating the structures again in a triple-zeta basis on every atom moved 21 smaller cases' barriers by 1.2 kJ/mol (1.4%) on average, and by at most 4. The forces leave out the grid's response. Adding it, on a finer grid, moved 34 structures' free energies by 0.3 kJ/mol on average (0.4% of a typical barrier), and by at most 3.", "separate_reactants": {"about": "The zero of every level is the cluster alone at 1 mol/L, and the etchant together with its waters at 1 mol/L, each in the continuum.", "cluster": {"centre": "Si6", "centre's_charge": 2.14, "centre's_neighbours": [{"atoms": "Si6–O5", "group": "O(Si), which leaves", "length_ang": 1.567, "bond_order": 0.84, "charge": -1.01, "hydrogen_bonds_accepted": 0}, {"atoms": "Si6–F7", "group": "F", "length_ang": 1.59, "bond_order": 0.65, "charge": -0.57, "hydrogen_bonds_accepted": 0, "angle_from_the_leaving_atom": 113}, {"atoms": "Si6–F8", "group": "F", "length_ang": 1.588, "bond_order": 0.66, "charge": -0.57, "hydrogen_bonds_accepted": 0, "angle_from_the_leaving_atom": 112}, {"atoms": "Si6–F9", "group": "F", "length_ang": 1.59, "bond_order": 0.65, "charge": -0.57, "hydrogen_bonds_accepted": 0, "angle_from_the_leaving_atom": 113}], "highest_filled_eV": -10.622, "lowest_empty_eV": 0.702}, "etchant_with_its_waters": {"molecules": "F⁻ + 3 H₂O", "highest_filled_eV": -11.043, "imaginary_modes_counted_as_real_per_cm": ["44i"]}}, "mechanism": "associative: the centre takes a new group, and the bond breaks afterwards", "lowest_path_found": [{"point": "held point 1", "what": "No lower saddle was found for this part, in which Si6–F10 forms. In its place this is the structure relaxed with Si6–F10 held apart, from which DFT falls to the bonded side when it's let go.", "force_left_on_that_bond_eV_per_ang": 0.03, "free_energy_at_25_C_kJ_per_mol": {"ωB97M-V": 34.8, "PBE0-D3(BJ)": 36.8, "r²SCAN-D4": 31.4, "LC-ωPBE-D3(BJ)": 37.0, "ωB97M-V in C-PCM": 43.9}, "energy_without_thermal_terms_by_ωB97M-V_kJ_per_mol": -27.9, "centre": "Si6", "centre's_charge": 2.11, "centre's_neighbours": [{"atoms": "Si6–O5", "group": "O(Si), which leaves", "length_ang": 1.572, "bond_order": 0.83, "charge": -1.0, "hydrogen_bonds_accepted": 0}, {"atoms": "Si6–F7", "group": "F", "length_ang": 1.586, "bond_order": 0.66, "charge": -0.56, "hydrogen_bonds_accepted": 0, "angle_from_the_leaving_atom": 113}, {"atoms": "Si6–F8", "group": "F", "length_ang": 1.587, "bond_order": 0.66, "charge": -0.57, "hydrogen_bonds_accepted": 0, "angle_from_the_leaving_atom": 114}, {"atoms": "Si6–F9", "group": "F", "length_ang": 1.594, "bond_order": 0.65, "charge": -0.57, "hydrogen_bonds_accepted": 0, "angle_from_the_leaving_atom": 112}, {"atoms": "Si6–F10", "group": "F", "length_ang": 3.279, "bond_order": 0, "charge": -0.69, "hydrogen_bonds_accepted": 3, "angle_from_the_leaving_atom": 76}]}, {"point": "intermediate 1", "what": "an adduct", "molecules": "Si₂C₃H₉OF₄⁻ + 3 H₂O", "free_energy_at_25_C_kJ_per_mol": {"ωB97M-V": -15.5, "PBE0-D3(BJ)": -7.9, "r²SCAN-D4": -14.8, "LC-ωPBE-D3(BJ)": -8.7, "ωB97M-V in C-PCM": -15.6}, "energy_without_thermal_terms_by_ωB97M-V_kJ_per_mol": -91.6, "centre": "Si6", "centre's_charge": 2.04, "centre's_neighbours": [{"atoms": "Si6–O5", "group": "O(Si), which leaves", "length_ang": 1.642, "bond_order": 0.7, "charge": -1.0, "hydrogen_bonds_accepted": 1}, {"atoms": "Si6–F7", "group": "F", "length_ang": 1.72, "bond_order": 0.49, "charge": -0.62, "hydrogen_bonds_accepted": 1, "angle_from_the_leaving_atom": 91}, {"atoms": "Si6–F8", "group": "F", "length_ang": 1.637, "bond_order": 0.6, "charge": -0.6, "hydrogen_bonds_accepted": 0, "angle_from_the_leaving_atom": 120}, {"atoms": "Si6–F9", "group": "F", "length_ang": 1.638, "bond_order": 0.6, "charge": -0.6, "hydrogen_bonds_accepted": 0, "angle_from_the_leaving_atom": 120}, {"atoms": "Si6–F10", "group": "F", "length_ang": 1.692, "bond_order": 0.52, "charge": -0.64, "hydrogen_bonds_accepted": 0, "angle_from_the_leaving_atom": 94}]}, {"point": "saddle 1", "what": "Between the two ends of its descents, Si6–O11 forms.", "unstable_mode_per_cm": "70i", "that_mode_mostly_changes": ["Si6–O11"], "free_energy_at_25_C_kJ_per_mol": {"ωB97M-V": -0.5, "PBE0-D3(BJ)": 11.8, "r²SCAN-D4": 0.8, "LC-ωPBE-D3(BJ)": 10.2, "ωB97M-V in C-PCM": -3.2}, "energy_without_thermal_terms_by_ωB97M-V_kJ_per_mol": -73.6, "centre": "Si6", "centre's_charge": 2.02, "centre's_neighbours": [{"atoms": "Si6–O5", "group": "O(Si), which leaves", "length_ang": 1.635, "bond_order": 0.7, "charge": -1.02, "hydrogen_bonds_accepted": 0}, {"atoms": "Si6–F7", "group": "F", "length_ang": 1.661, "bond_order": 0.56, "charge": -0.62, "hydrogen_bonds_accepted": 0, "angle_from_the_leaving_atom": 107}, {"atoms": "Si6–F8", "group": "F", "length_ang": 1.711, "bond_order": 0.5, "charge": -0.61, "hydrogen_bonds_accepted": 1, "angle_from_the_leaving_atom": 99}, {"atoms": "Si6–F9", "group": "F", "length_ang": 1.678, "bond_order": 0.54, "charge": -0.64, "hydrogen_bonds_accepted": 0, "angle_from_the_leaving_atom": 99}, {"atoms": "Si6–F10", "group": "F", "length_ang": 1.661, "bond_order": 0.56, "charge": -0.62, "hydrogen_bonds_accepted": 0, "angle_from_the_leaving_atom": 107}, {"atoms": "Si6–O11", "group": "OH₂", "length_ang": 2.989, "bond_order": 0.06, "charge": -0.81, "hydrogen_bonds_accepted": 0, "angle_from_the_leaving_atom": 178}]}, {"point": "intermediate 2", "what": "an adduct", "molecules": "Si₂C₃H₁₁O₂F₄⁻ + 2 H₂O", "free_energy_at_25_C_kJ_per_mol": {"ωB97M-V": -7.1, "PBE0-D3(BJ)": 8.1, "r²SCAN-D4": -7.1, "LC-ωPBE-D3(BJ)": 2.8, "ωB97M-V in C-PCM": -7.8}, "energy_without_thermal_terms_by_ωB97M-V_kJ_per_mol": -95.8, "centre": "Si6", "centre's_charge": 1.97, "centre's_neighbours": [{"atoms": "Si6–O5", "group": "O(Si), which leaves", "length_ang": 1.721, "bond_order": 0.58, "charge": -1.0, "hydrogen_bonds_accepted": 1}, {"atoms": "Si6–F7", "group": "F", "length_ang": 1.686, "bond_order": 0.53, "charge": -0.64, "hydrogen_bonds_accepted": 0, "angle_from_the_leaving_atom": 96}, {"atoms": "Si6–F8", "group": "F", "length_ang": 1.697, "bond_order": 0.51, "charge": -0.65, "hydrogen_bonds_accepted": 0, "angle_from_the_leaving_atom": 90}, {"atoms": "Si6–F9", "group": "F", "length_ang": 1.697, "bond_order": 0.5, "charge": -0.64, "hydrogen_bonds_accepted": 0, "angle_from_the_leaving_atom": 92}, {"atoms": "Si6–F10", "group": "F", "length_ang": 1.709, "bond_order": 0.51, "charge": -0.65, "hydrogen_bonds_accepted": 0, "angle_from_the_leaving_atom": 171}, {"atoms": "Si6–O11", "group": "OH₂", "length_ang": 1.965, "bond_order": 0.35, "charge": -0.7, "hydrogen_bonds_accepted": 0, "angle_from_the_leaving_atom": 87}]}, {"point": "saddle 2", "what": "Between the two ends of its descents, H23 moves from O11 to O12, H26 moves from O12 to O13 and H27 moves from O13 to O5.", "unstable_mode_per_cm": "677i", "that_mode_mostly_changes": ["O12–H26", "O13–H26"], "free_energy_at_25_C_kJ_per_mol": {"ωB97M-V": 31.9, "PBE0-D3(BJ)": 38.1, "r²SCAN-D4": 18.1, "LC-ωPBE-D3(BJ)": 35.1, "ωB97M-V in C-PCM": 32.4}, "energy_without_thermal_terms_by_ωB97M-V_kJ_per_mol": -47.0, "centre": "Si6", "centre's_charge": 1.95, "centre's_neighbours": [{"atoms": "Si6–O5", "group": "O(Si), which leaves", "length_ang": 1.773, "bond_order": 0.51, "charge": -0.97, "hydrogen_bonds_accepted": 1}, {"atoms": "Si6–F7", "group": "F", "length_ang": 1.725, "bond_order": 0.49, "charge": -0.66, "hydrogen_bonds_accepted": 0, "angle_from_the_leaving_atom": 178}, {"atoms": "Si6–F8", "group": "F", "length_ang": 1.713, "bond_order": 0.49, "charge": -0.65, "hydrogen_bonds_accepted": 0, "angle_from_the_leaving_atom": 92}, {"atoms": "Si6–F9", "group": "F", "length_ang": 1.715, "bond_order": 0.5, "charge": -0.66, "hydrogen_bonds_accepted": 0, "angle_from_the_leaving_atom": 92}, {"atoms": "Si6–F10", "group": "F", "length_ang": 1.721, "bond_order": 0.48, "charge": -0.66, "hydrogen_bonds_accepted": 0, "angle_from_the_leaving_atom": 89}, {"atoms": "Si6–O11", "group": "OH", "length_ang": 1.798, "bond_order": 0.51, "charge": -0.87, "hydrogen_bonds_accepted": 1, "angle_from_the_leaving_atom": 89}], "other_changing_bonds": [{"atoms": "O5–H27", "length_ang": 1.476, "bond_order": 0.21}, {"atoms": "O11–H23", "length_ang": 1.457, "bond_order": 0.23}, {"atoms": "O12–H23", "length_ang": 1.055, "bond_order": 0.61}, {"atoms": "O12–H26", "length_ang": 1.248, "bond_order": 0.39}, {"atoms": "O13–H26", "length_ang": 1.175, "bond_order": 0.45}, {"atoms": "O13–H27", "length_ang": 1.049, "bond_order": 0.62}]}, {"point": "intermediate 3", "what": "an adduct", "molecules": "Si₂C₃H₁₁O₂F₄⁻ + 2 H₂O", "free_energy_at_25_C_kJ_per_mol": {"ωB97M-V": 1.9, "PBE0-D3(BJ)": 15.4, "r²SCAN-D4": 1.6, "LC-ωPBE-D3(BJ)": 10.3, "ωB97M-V in C-PCM": -0.3}, "energy_without_thermal_terms_by_ωB97M-V_kJ_per_mol": -83.4, "centre": "Si6", "centre's_charge": 1.97, "centre's_neighbours": [{"atoms": "Si6–O5", "group": "OH(Si), which leaves", "length_ang": 1.941, "bond_order": 0.36, "charge": -0.82, "hydrogen_bonds_accepted": 0}, {"atoms": "Si6–F7", "group": "F", "length_ang": 1.701, "bond_order": 0.51, "charge": -0.65, "hydrogen_bonds_accepted": 0, "angle_from_the_leaving_atom": 86}, {"atoms": "Si6–F8", "group": "F", "length_ang": 1.693, "bond_order": 0.52, "charge": -0.65, "hydrogen_bonds_accepted": 0, "angle_from_the_leaving_atom": 177}, {"atoms": "Si6–F9", "group": "F", "length_ang": 1.688, "bond_order": 0.51, "charge": -0.65, "hydrogen_bonds_accepted": 0, "angle_from_the_leaving_atom": 87}, {"atoms": "Si6–F10", "group": "F", "length_ang": 1.696, "bond_order": 0.5, "charge": -0.64, "hydrogen_bonds_accepted": 0, "angle_from_the_leaving_atom": 87}, {"atoms": "Si6–O11", "group": "OH", "length_ang": 1.75, "bond_order": 0.57, "charge": -0.9, "hydrogen_bonds_accepted": 1, "angle_from_the_leaving_atom": 89}]}, {"point": "saddle 3", "what": "Between the two ends of its descents, Si6–O5 breaks.", "unstable_mode_per_cm": "56i", "that_mode_mostly_changes": ["O5–Si6"], "free_energy_at_25_C_kJ_per_mol": {"ωB97M-V": 10.0, "PBE0-D3(BJ)": 19.6, "r²SCAN-D4": 9.4, "LC-ωPBE-D3(BJ)": 20.0, "ωB97M-V in C-PCM": 7.0}, "energy_without_thermal_terms_by_ωB97M-V_kJ_per_mol": -66.8, "centre": "Si6", "centre's_charge": 2.03, "centre's_neighbours": [{"atoms": "Si6–O5", "group": "OH(Si), which leaves", "length_ang": 2.906, "bond_order": 0.06, "charge": -0.9, "hydrogen_bonds_accepted": 0}, {"atoms": "Si6–F7", "group": "F", "length_ang": 1.687, "bond_order": 0.53, "charge": -0.64, "hydrogen_bonds_accepted": 0, "angle_from_the_leaving_atom": 84}, {"atoms": "Si6–F8", "group": "F", "length_ang": 1.677, "bond_order": 0.53, "charge": -0.64, "hydrogen_bonds_accepted": 0, "angle_from_the_leaving_atom": 84}, {"atoms": "Si6–F9", "group": "F", "length_ang": 1.657, "bond_order": 0.57, "charge": -0.62, "hydrogen_bonds_accepted": 0, "angle_from_the_leaving_atom": 73}, {"atoms": "Si6–F10", "group": "F", "length_ang": 1.639, "bond_order": 0.58, "charge": -0.62, "hydrogen_bonds_accepted": 0, "angle_from_the_leaving_atom": 175}, {"atoms": "Si6–O13", "group": "OH", "length_ang": 1.69, "bond_order": 0.66, "charge": -0.88, "hydrogen_bonds_accepted": 1, "angle_from_the_leaving_atom": 78}]}, {"point": "the products' complex", "molecules": "SiHOF₄⁻ + SiC₃H₁₀O + 2 H₂O", "free_energy_at_25_C_kJ_per_mol": {"ωB97M-V": -8.3, "PBE0-D3(BJ)": -3.5, "r²SCAN-D4": -10.8, "LC-ωPBE-D3(BJ)": -1.2, "ωB97M-V in C-PCM": -14.8}, "energy_without_thermal_terms_by_ωB97M-V_kJ_per_mol": -86.5, "centre": "Si6", "centre's_charge": 2.04, "centre's_neighbours": [{"atoms": "Si6–O5", "group": "OH(Si), which leaves", "length_ang": 3.934, "bond_order": 0, "charge": -0.9, "hydrogen_bonds_accepted": 1}, {"atoms": "Si6–F7", "group": "F", "length_ang": 1.642, "bond_order": 0.59, "charge": -0.61, "hydrogen_bonds_accepted": 0}, {"atoms": "Si6–F8", "group": "F", "length_ang": 1.7, "bond_order": 0.52, "charge": -0.65, "hydrogen_bonds_accepted": 0}, {"atoms": "Si6–F9", "group": "F", "length_ang": 1.69, "bond_order": 0.52, "charge": -0.65, "hydrogen_bonds_accepted": 0}, {"atoms": "Si6–F10", "group": "F", "length_ang": 1.642, "bond_order": 0.59, "charge": -0.61, "hydrogen_bonds_accepted": 0}, {"atoms": "Si6–O13", "group": "OH", "length_ang": 1.656, "bond_order": 0.71, "charge": -0.9, "hydrogen_bonds_accepted": 1}]}], "barrier": {"at_25_C_kJ_per_mol": {"ωB97M-V": 47.4, "PBE0-D3(BJ)": 46.0, "r²SCAN-D4": 32.9, "LC-ωPBE-D3(BJ)": 43.8, "ωB97M-V in C-PCM": 48.0}, "range_over_the_methods_kJ_per_mol": 15.1, "that_range_as_percent_of_ωB97M-V's_barrier": 32, "by_ωB97M-V_it_runs": "from intermediate 1 to saddle 2", "its_parts_by_ωB97M-V_kJ_per_mol": {"energy_in_a_vacuum": 107.2, "the_continuum": -62.6, "zero_point_energy": -8.0, "thermal_enthalpy": -8.8, "minus_T_times_entropy": 19.6}, "the_same_rise_by_the_structures'_B3LYP-D4_kJ_per_mol": 42.6}, "rates": [{"celsius": 25, "barrier_by_ωB97M-V_kJ_per_mol": 47.4, "log10_of_the_rate_per_second_with_1_mol_per_L_of_etchant": {"ωB97M-V": 4.5, "PBE0-D3(BJ)": 4.7, "r²SCAN-D4": 7.0, "LC-ωPBE-D3(BJ)": 5.1, "ωB97M-V in C-PCM": 4.4}}, {"celsius": 80, "barrier_by_ωB97M-V_kJ_per_mol": 50.3, "log10_of_the_rate_per_second_with_1_mol_per_L_of_etchant": {"ωB97M-V": 5.4, "PBE0-D3(BJ)": 5.1, "r²SCAN-D4": 6.7, "LC-ωPBE-D3(BJ)": 5.6, "ωB97M-V in C-PCM": 4.8}}], "other_minima": [{"point": "intermediate 4", "what": "an adduct", "molecules": "Si₂C₃H₁₀O₂F₃⁻ + HF + 2 H₂O", "free_energy_at_25_C_kJ_per_mol": {"ωB97M-V": 6.3, "PBE0-D3(BJ)": 9.3, "r²SCAN-D4": 3.9, "LC-ωPBE-D3(BJ)": 9.2, "ωB97M-V in C-PCM": -3.4}, "energy_without_thermal_terms_by_ωB97M-V_kJ_per_mol": -70.2, "centre": "Si6", "centre's_charge": 1.99, "centre's_neighbours": [{"atoms": "Si6–O5", "group": "O(Si), which leaves", "length_ang": 1.659, "bond_order": 0.67, "charge": -0.99, "hydrogen_bonds_accepted": 1}, {"atoms": "Si6–F7", "group": "F", "length_ang": 1.647, "bond_order": 0.59, "charge": -0.6, "hydrogen_bonds_accepted": 0, "angle_from_the_leaving_atom": 118}, {"atoms": "Si6–F8", "group": "F", "length_ang": 1.698, "bond_order": 0.5, "charge": -0.66, "hydrogen_bonds_accepted": 0, "angle_from_the_leaving_atom": 91}, {"atoms": "Si6–F9", "group": "F", "length_ang": 1.714, "bond_order": 0.49, "charge": -0.65, "hydrogen_bonds_accepted": 0, "angle_from_the_leaving_atom": 93}, {"atoms": "Si6–O12", "group": "OH", "length_ang": 1.683, "bond_order": 0.68, "charge": -0.88, "hydrogen_bonds_accepted": 1, "angle_from_the_leaving_atom": 121}]}], "net_reaction": {"about": "That bond's reaction with the neutral reagent, between separate molecules in the continuum with no explicit water, each at 1 mol/L but for water, which is pure. Against eight measured equilibria, ωB97M-V's net reactions are 28 kJ/mol (109%) too favourable for the four in which HF replaces a borate's OH, and 6 (47%) off on average for the rest. Against the NBS tables (Wagman et al., J. Phys. Chem. Ref. Data 11, Suppl. 2, 1982), ωB97M-V in SMD hydrates a lone HF 14 kJ/mol (43%) too weakly, and a water 4 kJ/mol (16%) too strongly, which by itself makes the side with HF too high.", "smiles": "C[Si](C)(C)O[Si](F)(F)F + F >> C[Si](C)(C)O + F[Si](F)(F)F", "free_energy_at_25_C_kJ_per_mol": {"ωB97M-V": 0.4, "PBE0-D3(BJ)": 2.4, "r²SCAN-D4": -3.7, "LC-ωPBE-D3(BJ)": 5.7, "CCSD(T)": -1.7, "ωB97M-V in C-PCM": 2.8}, "energy_without_thermal_terms_by_ωB97M-V_kJ_per_mol": 8.8}, "other_saddles_or_held_points": {"about": "These are the structures' own B3LYP-D4 energies, with no thermal terms, above the separate reactants. None is on the paths above.", "list": [{"between": ["intermediate 4", "an adduct"], "is_a_saddle": true, "energy_kJ_per_mol": -36.4, "changing_bonds_ang": ["F–H 1.30", "O–H 1.09", "O–H 1.17", "O–H 1.24"]}, {"between": ["the reactants' complex", "an adduct"], "is_a_saddle": false, "energy_kJ_per_mol": -24.9, "changing_bonds_ang": ["Si–O 3.37"]}, {"between": ["intermediate 4", "intermediate 2"], "is_a_saddle": true, "energy_kJ_per_mol": -21.5, "changing_bonds_ang": ["Si–F 2.07", "F–H 1.20", "O–H 1.16", "O–H 1.03", "O–H 1.54"]}, {"between": ["intermediate 4", "intermediate 3"], "is_a_saddle": true, "energy_kJ_per_mol": -20.7, "changing_bonds_ang": ["Si–F 2.12", "F–H 1.14", "O–H 1.21"]}, {"between": ["intermediate 3", "an adduct"], "is_a_saddle": true, "energy_kJ_per_mol": -18.0, "changing_bonds_ang": ["O–H 2.15", "O–H 1.05", "O–H 1.47"]}]}, "starts_in_the_search": 10080, "series": ["SiF₃ bound to another Si through O, in which what changes is the group that leaves", "SiF₃–OSi(CH₃)₃ with each etchant"], "structures_ang": {"the separate cluster": ["C 1.600 0.469 -0.942", "Si 0.142 -0.435 -0.227", "C 0.610 -1.481 1.236", "C -0.806 -1.387 -1.507", "O -0.926 0.749 0.353", "Si -1.264 2.105 1.062", "F -1.073 2.047 2.640", "F -2.774 2.532 0.816", "F -0.369 3.318 0.557", "H 1.290 1.130 -1.768", "H 2.099 1.084 -0.174", "H 2.338 -0.249 -1.336", "H 1.304 -2.281 0.927", "H -0.279 -1.954 1.684", "H 1.109 -0.876 2.010", "H -1.126 -0.730 -2.333", "H -1.702 -1.856 -1.069", "H -0.175 -2.185 -1.931"], "held point 1": ["C -1.069 1.479 2.073", "Si 0.523 0.766 1.430", "C 1.455 1.952 0.349", "C 1.577 0.067 2.790", "O 0.101 -0.541 0.431", "Si -0.838 -1.777 0.187", "F -0.176 -2.872 -0.751", "F -2.252 -1.412 -0.434", "F -1.175 -2.538 1.547", "F -0.401 -0.484 -2.795", "O -1.722 1.574 -1.958", "O -1.641 -2.571 -3.682", "O 2.098 -0.740 -2.190", "H -1.632 0.728 2.652", "H -0.866 2.337 2.735", "H -1.710 1.829 1.247", "H 0.833 2.286 -0.497", "H 2.368 1.485 -0.054", "H 1.752 2.840 0.930", "H 1.895 0.867 3.480", "H 1.021 -0.686 3.373", "H 2.482 -0.411 2.381", "H -1.972 1.397 -1.041", "H -1.214 0.764 -2.248", "H -1.540 -3.251 -3.001", "H -1.158 -1.775 -3.318", "H 2.129 -0.675 -1.225", "H 1.130 -0.637 -2.413"], "intermediate 1": ["C -2.716 0.105 0.197", "Si -1.102 -0.057 -0.724", "C -0.371 1.625 -1.059", "C -1.302 -1.020 -2.306", "O 0.004 -0.852 0.255", "Si -0.016 -2.039 1.390", "F 1.248 -1.269 2.265", "F 0.971 -3.334 1.223", "F -0.955 -1.895 2.724", "F -1.254 -2.912 0.638", "O 2.624 -0.616 -0.892", "O 3.225 1.891 0.224", "O 1.476 1.454 2.307", "H -3.168 -0.879 0.397", "H -3.433 0.698 -0.395", "H -2.567 0.619 1.161", "H -0.222 2.183 -0.120", "H -1.045 2.215 -1.703", "H 0.603 1.544 -1.568", "H -1.721 -2.020 -2.114", "H -1.978 -0.491 -2.998", "H -0.330 -1.146 -2.812", "H 1.734 -0.739 -0.509", "H 2.896 0.267 -0.555", "H 2.841 2.578 -0.341", "H 2.590 1.797 0.976", "H 0.613 1.813 2.050", "H 1.355 0.481 2.289"], "saddle 1": ["C -2.195 1.306 2.969", "Si -1.479 0.929 1.288", "C -2.846 0.649 0.047", "C -0.352 2.310 0.730", "O -0.593 -0.467 1.466", "Si 0.405 -1.429 0.598", "F 1.898 -0.700 0.568", "F 0.156 -0.754 -0.954", "F 0.969 -2.404 1.842", "F -0.492 -2.722 0.069", "O 2.156 -3.204 -1.050", "O 1.978 0.818 -2.221", "O 3.609 -1.371 -2.552", "H -2.801 2.227 2.938", "H -1.397 1.448 3.716", "H -2.845 0.484 3.315", "H -3.485 1.545 -0.031", "H -3.485 -0.198 0.348", "H -2.440 0.433 -0.954", "H -0.908 3.260 0.664", "H 0.479 2.451 1.441", "H 0.079 2.098 -0.262", "H 1.387 -3.465 -1.578", "H 2.650 -2.572 -1.623", "H 1.546 1.148 -3.023", "H 1.277 0.332 -1.736", "H 3.671 -1.602 -3.491", "H 3.058 -0.550 -2.524"], "intermediate 2": ["C -0.224 -0.496 2.879", "Si -0.687 -0.317 1.075", "C -1.655 -1.835 0.557", "C -1.761 1.192 0.811", "O 0.662 -0.260 0.113", "Si 2.039 0.770 0.046", "F 2.978 -0.116 1.129", "F 2.629 -0.094 -1.290", "F 1.438 1.776 1.274", "F 3.279 1.917 -0.213", "O 1.023 1.884 -1.215", "O -0.376 0.564 -3.016", "O 0.440 -1.860 -2.082", "H 0.306 0.394 3.252", "H 0.429 -1.372 3.030", "H -1.128 -0.641 3.494", "H -1.042 -2.748 0.629", "H -2.533 -1.965 1.213", "H -2.022 -1.749 -0.479", "H -1.256 2.113 1.139", "H -2.704 1.095 1.377", "H -2.019 1.303 -0.255", "H 0.501 1.389 -1.922", "H 1.591 2.521 -1.677", "H -0.071 0.730 -3.921", "H 0.595 -1.360 -1.238", "H -0.131 -0.377 -2.821", "H -0.298 -2.457 -1.891"], "saddle 2": ["C -1.030 1.934 -0.712", "Si 0.103 0.539 -1.231", "C 1.847 1.209 -1.371", "C -0.406 -0.154 -2.891", "O 0.162 -0.650 -0.068", "Si -1.072 -1.746 0.579", "F -2.256 -2.796 1.265", "F -2.277 -1.075 -0.437", "F -0.738 -2.919 -0.627", "F 0.123 -2.474 1.580", "O -1.445 -0.541 1.860", "O 0.487 0.443 3.121", "O 2.087 -0.411 1.530", "H -0.736 2.323 0.278", "H -0.967 2.767 -1.433", "H -2.079 1.607 -0.654", "H 2.178 1.685 -0.434", "H 2.566 0.411 -1.621", "H 1.896 1.969 -2.170", "H -0.327 0.626 -3.668", "H -1.443 -0.521 -2.876", "H 0.251 -0.989 -3.185", "H -0.366 0.065 2.628", "H -2.114 -0.887 2.467", "H 0.438 1.411 3.073", "H 1.398 0.041 2.368", "H 1.355 -0.577 0.798", "H 2.365 -1.293 1.831"], "intermediate 3": ["C 1.137 1.676 1.053", "Si -0.530 1.251 0.343", "C -1.927 1.564 1.528", "C -0.804 2.171 -1.255", "O -0.555 -0.408 -0.085", "Si -0.280 -2.002 0.988", "F -1.969 -2.015 1.196", "F -0.131 -3.394 1.941", "F -0.448 -2.880 -0.444", "F -0.133 -0.969 2.324", "O 1.438 -1.890 0.679", "O -0.088 -0.808 -2.649", "O 2.391 -1.340 -1.736", "H 1.195 2.760 1.246", "H 1.323 1.145 1.998", "H 1.938 1.414 0.342", "H -1.985 2.643 1.755", "H -2.889 1.259 1.085", "H -1.789 1.019 2.472", "H 0.021 2.007 -1.966", "H -1.745 1.869 -1.741", "H -0.861 3.252 -1.046", "H 1.885 -1.338 1.334", "H 2.062 -1.573 -0.818", "H -0.448 -0.592 -1.072", "H -0.506 -1.632 -2.943", "H 0.859 -1.050 -2.470", "H 2.838 -2.137 -2.059"], "saddle 3": ["C -0.343 2.659 1.076", "Si -0.623 0.816 1.105", "C -2.155 0.387 2.090", "C 0.852 -0.067 1.842", "O -0.851 0.358 -0.486", "Si 1.188 0.489 -2.552", "F 1.773 1.794 -1.657", "F 0.358 -0.821 -3.192", "F -0.069 1.455 -3.033", "F 2.245 0.650 -3.795", "O 0.990 -3.022 -0.749", "O -1.626 -2.266 -0.750", "O 1.893 -0.580 -1.448", "H -1.215 3.187 0.658", "H -0.174 3.039 2.098", "H 0.538 2.913 0.466", "H -2.043 0.703 3.141", "H -2.340 -0.700 2.083", "H -3.047 0.887 1.677", "H 1.795 0.257 1.374", "H 0.923 0.144 2.923", "H 0.764 -1.159 1.716", "H 1.279 -3.167 0.165", "H -0.708 -2.639 -0.765", "H -1.998 -2.477 -1.619", "H -1.157 -0.570 -0.626", "H 1.355 -2.132 -0.995", "H 2.394 -0.139 -0.747"], "the products' complex": ["C 0.745 2.484 -0.869", "Si 1.262 0.700 -0.680", "C 0.294 -0.382 -1.855", "C 3.099 0.498 -0.918", "O 0.964 0.187 0.894", "Si -2.914 0.841 0.970", "F -3.031 1.523 -0.519", "F -3.844 -0.470 0.416", "F -2.046 2.189 1.504", "F -4.105 1.203 2.040", "O -1.447 -2.767 0.733", "O 1.265 -2.535 1.139", "O -1.650 -0.145 1.386", "H 0.978 2.845 -1.886", "H -0.338 2.602 -0.708", "H 1.273 3.131 -0.149", "H 0.580 -1.441 -1.747", "H 0.475 -0.084 -2.901", "H -0.789 -0.300 -1.662", "H 3.394 0.803 -1.935", "H 3.660 1.119 -0.200", "H 3.403 -0.552 -0.774", "H -1.846 -3.390 1.360", "H -0.475 -2.802 0.913", "H 1.256 -1.546 1.111", "H 1.559 -2.761 2.035", "H -1.728 -1.105 1.156", "H 0.005 0.157 1.146"], "intermediate 4": ["C 2.059 1.562 0.568", "Si 0.253 1.254 0.923", "C -0.684 2.866 0.960", "C 0.060 0.302 2.515", "O -0.291 0.313 -0.356", "Si -1.754 -0.123 -1.005", "F -2.641 1.046 -1.754", "F -1.031 -0.486 -2.497", "F -2.604 0.229 0.442", "F 2.850 -1.105 -3.010", "O 1.570 -1.629 -1.018", "O -2.279 -1.720 -0.933", "O -0.301 -3.566 -1.448", "H 2.504 2.191 1.357", "H 2.627 0.618 0.527", "H 2.189 2.082 -0.395", "H -0.262 3.531 1.732", "H -1.749 2.709 1.187", "H -0.610 3.385 -0.010", "H -1.000 0.115 2.746", "H 0.502 0.865 3.355", "H 0.577 -0.670 2.451", "H 2.302 -1.323 -2.185", "H 0.950 -0.888 -0.812", "H -2.798 -1.920 -0.140", "H -1.074 -2.979 -1.261", "H 0.974 -2.407 -1.175", "H -0.337 -4.254 -0.766"]}, "run_times": ["search by a learned potential (OrbMol-v2) plus a model of solvation (28 atoms): 679 s on 32 vCPUs (AMD EPYC).", "convergence of saddles, with the descents to their ends, by B3LYP-D4 in C-PCM water, in PySCF, 10 runs (28 atoms): 500 to 1,317 s each on 8 vCPUs (AMD EPYC, Intel Xeon).", "relaxation of the lowest candidates by B3LYP-D4 in C-PCM water, in PySCF, 8 runs (18 to 28 atoms): 49 to 1,576 s each on 8 vCPUs (AMD EPYC, Intel Xeon).", "vibrations by B3LYP-D4 in C-PCM water, in PySCF, 9 runs (28 atoms): 453 to 767 s each on 32 vCPUs (AMD EPYC, Intel Xeon).", "def2-TZVPD single points in PySCF, in four functionals in SMD water, and in ωB97M-V also in C-PCM and a vacuum, 13 runs (28 atoms): 515 to 744 s each on 8 vCPUs (AMD EPYC, Intel Xeon).", "search by a learned potential (OrbMol-v2) plus a model of solvation, 3 runs (10 to 18 atoms): 20 to 170 s each on 16 vCPUs (AMD EPYC, Intel Xeon).", "vibrations by B3LYP-D4 in C-PCM water, in PySCF (18 atoms): 258 s on 16 vCPUs (AMD EPYC).", "relaxation of the lowest candidates by B3LYP-D4 in C-PCM water, in PySCF, 4 runs (2 to 15 atoms): 12 to 149 s each on 4 vCPUs (AMD EPYC, Intel Xeon).", "vibrations by B3LYP-D4 in C-PCM water, in PySCF, 4 runs (2 to 15 atoms): 7 to 264 s each on 4 vCPUs (AMD EPYC, Intel Xeon).", "search by a learned potential (OrbMol-v2) plus a model of solvation, 2 runs (2 to 5 atoms): 11 to 22 s each on 4 vCPUs (AMD EPYC, Intel Xeon).", "def2-TZVPD single points in PySCF, in four functionals in SMD water, and in ωB97M-V also in C-PCM and a vacuum, 5 runs (2 to 18 atoms): 11 to 209 s each on 4 vCPUs (AMD EPYC, Intel Xeon)."]}